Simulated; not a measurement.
{"material": "amorphous SiO₂/largely crystalline HfO₂ with an oxide layer of 75% Sc and 25% Ta", "family": "dipole layers between amorphous silica and largely crystalline hafnia", "design": {"dopant": "Ta", "codopant": "Sc", "share": 75}, "added_cations_1e14_per_cm2": {"Sc": 5.44, "Ta": 1.81}, "method": "Learned potentials made this structure. NEP89 quenched the two films, and PET-MAD relaxed them, and then, with every mass set to 25 u, melted the middle of the stack at 5000 K, held it at 3200 K for 4.5 ps, cooled it to 1400 K in 9 ps and then to 100 K, and relaxed it. r²SCAN at 500 eV (PAW, Γ point, dipole correction) then relaxed it for up to 12 steps, towards 0.12 eV/Å. Atoms tagged 0 stayed where the potentials put them, and those tagged 2 moved as one body. The undoped stacks' and crystalline oxides' values were calculated beforehand in the DFT code, with the same PAW files. A threshold shift is the vacuum step of a blank, which is the same stack with a layer of HfO₂, less this stack's.", "check_against_measurements": "This method missed its check: for six elements, differences between mean shifts were 0.32 V off, where 0.25 was allowed and predicting no change gives 0.44. That supports a large change's direction, and not its size. The other quantities are unchecked. Measured with Sc alone, in other stacks: −0.05 V for a whole film of its oxide, with fixed charge taken out (Adachi et al., ECS Transactions 11(4), 157, 2007).", "limits": "There is no silicon channel, gate metal or fixed charge, and the layer was put at the interface by hand. The potentials have no explicit long-range electrostatics. PET-MAD's energies favour large dipoles more than r²SCAN's do, so it probably exaggerates differences between layers. The slab's free faces can set its gap. The melt's height is fixed by an assumed volume for each oxide, which the added thickness mostly repeats.", "note": "This is one small glass. Its step scatters from glass to glass by 0.6 to 1.2 V, depending on the layer, so only the mean of many is a prediction. A state's shares are as the DFT code divides it among the atoms, and another division would give other shares.", "zero_of_the_shifts": "The blank only adds HfO₂ to HfO₂, which should shift nothing, yet its vacuum step lies 0.26 ± 0.05 V from that of the stack with no layer, for an unknown cause. So the zero of these shifts is unsure by about that much, and those from the blank were mostly more negative than the measured ones. This layer's mean shift is negative from the blank and positive from the stack with no layer, so the calculation doesn't show which way it moves a threshold.", "threshold_shift_of_all_cells_V": {"mean": -0.131, "standard_error": 0.081, "cells": 126, "mean_from_the_stack_with_no_layer": 0.129}, "r2SCAN": {"vacuum_step_hafnia_less_silica_eV": -0.049, "slab_gap_eV": 3.587, "highest_filled_state_shares": {"O": 0.96, "Si": 0.0, "Hf": 0.04, "Sc": 0.0, "Ta": 0.0}, "lowest_empty_state_shares": {"O": 0.39, "Si": 0.01, "Hf": 0.22, "Sc": 0.06, "Ta": 0.33}, "threshold_shift_V": -1.347, "largest_force_left_eV_per_angstrom": 0.095, "dopants": {"Sc": {"effective_coordination_number": 5.06, "oxygen_bond_angstrom": 2.099, "share_of_its_oxygens_on_Si": 0.26, "share_of_its_oxygens_on_Hf": 0.74}, "Ta": {"effective_coordination_number": 5.07, "oxygen_bond_angstrom": 1.944, "share_of_its_oxygens_on_Si": 0.18, "share_of_its_oxygens_on_Hf": 0.73}}, "Si_O_Si_bridges": 44, "oxygens_on_one_Si": 8, "O_O_bonds": 0}, "structure_from_the_learned_potentials": {"cell_angstrom": [10.5, 10.5, 29.0], "elements": "O O Si O Si O O O O O Si Si O O O O O O O Si O O Si O O O O O Si O O O O Si O Si O Si O O Si O O O Si O O O Si O Si Si Si Si Si O O O O O O O O O Si Si Si Si O Si O Si O O O Hf O O O O O O O Hf Hf O O O O O Hf Hf O O O O O O Hf Hf O O Hf O Hf O O Hf Hf O Hf Hf O O Hf O Hf O O Hf O O O O O O Hf O Hf O O Hf O O O Hf O Hf Hf O O Hf Hf O O O O Sc Ta O Sc Ta O O O Sc O O Sc Sc Sc O O O O O", "tags": "1110110010000111110001001100101010111010100110110100000000110000011111112122121211122221112122111121111112211221122212222121222211221112112221121111111111111111111111", "positions_angstrom": [[2.377, 3.343, 11.565], [10.196, 4.646, 9.52], [1.928, 0.569, 9.54], [2.556, 7.418, 8.752], [10.244, 1.321, 11.705], [7.012, 1.675, 13.273], [2.048, 0.667, 7.925], [3.734, 3.728, 5.992], [1.699, 9.508, 9.888], [0.396, 8.59, 7.708], [4.088, 7.032, 8.402], [5.14, 9.681, 6.873], [4.251, 5.845, 7.314], [9.981, 10.372, 12.459], [5.324, 10.381, 12.322], [8.317, 4.395, 12.59], [0.257, 7.304, 9.99], [0.645, 5.398, 11.779], [7.866, 5.01, 7.602], [4.957, 4.532, 6.676], [5.914, 10.472, 8.074], [8.274, 10.496, 9.242], [1.022, 4.642, 8.565], [4.654, 8.32, 7.612], [6.55, 1.412, 10.576], [6.502, 8.958, 10.336], [7.579, 8.41, 7.903], [7.849, 2.363, 8.342], [7.277, 2.108, 14.826], [9.134, 9.117, 5.831], [0.112, 2.345, 12.91], [1.551, 3.405, 7.653], [7.163, 4.219, 10.026], [1.189, 8.236, 9.056], [6.866, 8.394, 13.079], [10.121, 5.938, 10.544], [6.102, 5.766, 11.865], [7.139, 3.821, 8.422], [4.642, 7.969, 11.913], [9.204, 5.132, 5.46], [2.148, 4.88, 11.258], [6.347, 9.361, 5.797], [3.873, 10.435, 6.2], [2.193, 5.002, 9.628], [5.984, 8.927, 11.859], [7.524, 7.031, 5.716], [3.383, 5.747, 11.819], [0.764, 1.286, 10.406], [2.306, 0.413, 6.342], [3.3, 1.233, 10.13], [7.704, 5.474, 6.054], [7.001, 9.549, 8.898], [0.225, 5.644, 5.847], [2.143, 3.384, 6.112], [7.676, 8.526, 6.278], [5.615, 3.677, 7.893], [6.231, 4.824, 5.647], [2.024, 1.841, 5.608], [4.885, 6.565, 9.711], [8.968, 1.935, 10.91], [0.423, 7.21, 5.391], [0.58, 5.734, 7.441], [1.295, 9.807, 5.676], [1.266, 4.502, 5.282], [0.193, 8.676, 6.116], [4.74, 6.444, 11.308], [7.533, 5.079, 11.378], [7.96, 1.498, 9.747], [8.595, 6.256, 10.908], [5.979, 1.411, 12.075], [4.716, 2.404, 12.091], [3.228, 1.989, 11.57], [9.199, 6.902, 21.883], [1.122, 8.491, 15.902], [7.45, 9.654, 23.656], [5.702, 8.366, 23.277], [3.468, 3.266, 15.956], [2.204, 4.382, 21.693], [6.327, 8.602, 18.841], [3.953, 1.972, 23.715], [0.332, 5.764, 20.031], [8.92, 5.866, 17.7], [3.841, 9.528, 17.076], [9.206, 3.123, 23.281], [0.451, 0.538, 22.182], [5.707, 4.374, 21.696], [0.455, 1.972, 23.71], [5.327, 3.239, 17.918], [3.168, 0.604, 15.005], [1.301, 6.403, 17.371], [9.2, 8.366, 23.275], [9.052, 1.69, 19.618], [3.947, 9.656, 23.651], [7.451, 7.214, 23.703], [4.246, 2.976, 20.112], [5.771, 5.651, 17.702], [2.078, 4.122, 18.48], [7.398, 0.581, 20.082], [7.451, 5.783, 22.176], [5.746, 1.675, 19.53], [4.109, 0.402, 20.07], [4.097, 8.155, 14.765], [4.476, 9.288, 18.93], [7.278, 3.124, 19.725], [2.886, 7.825, 16.531], [3.948, 7.216, 23.702], [3.951, 4.411, 23.648], [2.335, 2.41, 19.597], [5.93, 7.416, 14.607], [0.447, 9.657, 23.647], [3.95, 5.785, 22.176], [9.619, 1.837, 16.496], [7.332, 5.836, 19.878], [7.455, 1.97, 23.718], [3.952, 0.538, 22.189], [0.453, 4.413, 23.644], [7.267, 7.009, 18.058], [5.705, 9.624, 21.698], [2.202, 6.904, 21.879], [5.706, 3.12, 23.283], [2.204, 1.652, 21.894], [5.684, 0.5, 17.894], [5.701, 6.898, 21.886], [9.075, 0.546, 17.972], [2.199, 9.628, 21.693], [9.204, 4.377, 21.693], [2.204, 3.124, 23.279], [5.704, 1.649, 21.901], [1.7, 4.544, 16.172], [2.7, 1.404, 18.039], [9.202, 1.652, 21.897], [7.453, 0.535, 22.19], [7.703, 0.821, 15.765], [8.779, 8.36, 17.505], [2.55, 0.999, 12.636], [2.2, 8.368, 23.272], [0.5, 1.476, 20.081], [5.604, 4.578, 19.542], [0.45, 5.787, 22.171], [7.456, 4.41, 23.651], [9.195, 9.627, 21.696], [10.066, 7.167, 16.407], [2.137, 5.978, 19.256], [0.452, 7.217, 23.698], [9.414, 8.107, 14.643], [8.67, 2.981, 15.03], [10.408, 5.444, 15.354], [4.03, 1.232, 16.675], [0.072, 9.447, 14.076], [9.485, 3.104, 18.242], [9.116, 4.811, 19.367], [5.018, 4.367, 16.284], [3.482, 5.761, 16.257], [0.107, 0.524, 15.13], [1.668, 8.907, 13.342], [3.388, 9.809, 13.564], [5.96, 2.817, 15.414], [3.114, 7.752, 18.651], [10.008, 4.194, 13.704], [7.449, 9.918, 17.34], [1.702, 1.999, 14.38], [0.862, 2.689, 16.249], [1.61, 4.005, 14.209], [5.872, 5.479, 14.965], [6.628, 8.055, 16.265], [4.007, 5.7, 20.046]]}, "structure_after_r2SCAN": {"cell_angstrom": [10.5, 10.5, 29.0], "elements": "O O Si O Si O O O O O Si Si O O O O O O O Si O O Si O O O O O Si O O O O Si O Si O Si O O Si O O O Si O O O Si O Si Si Si Si Si O O O O O O O O O Si Si Si Si O Si O Si O O O Hf O O O O O O O Hf Hf O O O O O Hf Hf O O O O O O Hf Hf O O Hf O Hf O O Hf Hf O Hf Hf O O Hf O Hf O O Hf O O O O O O Hf O Hf O O Hf O O O Hf O Hf Hf O O Hf Hf O O O O Sc Ta O Sc Ta O O O Sc O O Sc Sc Sc O O O O O", "tags": "1110110010000111110001001100101010111010100110110100000000110000011111112122121211122221112122111121111112211221122212222121222211221112112221121111111111111111111111", "positions_angstrom": [[2.405, 3.342, 11.471], [10.183, 4.631, 9.499], [1.94, 0.566, 9.527], [2.556, 7.418, 8.752], [10.265, 1.348, 11.632], [7.079, 1.654, 13.135], [2.048, 0.667, 7.925], [3.734, 3.728, 5.992], [1.694, 9.512, 9.888], [0.396, 8.59, 7.708], [4.088, 7.032, 8.402], [5.14, 9.681, 6.873], [4.251, 5.845, 7.314], [10.008, 10.393, 12.342], [5.329, 10.386, 12.249], [8.324, 4.416, 12.519], [0.252, 7.3, 9.972], [0.622, 5.397, 11.744], [7.866, 5.01, 7.602], [4.957, 4.532, 6.676], [5.914, 10.472, 8.074], [8.286, 10.481, 9.237], [1.022, 4.642, 8.565], [4.654, 8.32, 7.612], [6.543, 1.397, 10.501], [6.486, 8.923, 10.293], [7.579, 8.41, 7.903], [7.849, 2.363, 8.342], [7.314, 2.082, 14.69], [9.134, 9.117, 5.831], [0.158, 2.372, 12.817], [1.551, 3.405, 7.653], [7.125, 4.234, 10.01], [1.189, 8.236, 9.056], [6.903, 8.408, 12.994], [10.1, 5.935, 10.509], [6.1, 5.799, 11.848], [7.139, 3.821, 8.422], [4.635, 7.985, 11.875], [9.204, 5.132, 5.46], [2.138, 4.885, 11.257], [6.347, 9.361, 5.797], [3.873, 10.435, 6.2], [2.178, 5.032, 9.623], [5.985, 8.931, 11.811], [7.524, 7.031, 5.716], [3.372, 5.76, 11.814], [0.765, 1.332, 10.316], [2.306, 0.413, 6.342], [3.335, 1.224, 10.062], [7.704, 5.474, 6.054], [7.001, 9.549, 8.898], [0.225, 5.644, 5.847], [2.143, 3.384, 6.112], [7.676, 8.526, 6.278], [5.615, 3.677, 7.893], [6.231, 4.824, 5.647], [2.024, 1.841, 5.608], [4.881, 6.552, 9.702], [8.974, 1.966, 10.862], [0.423, 7.21, 5.391], [0.58, 5.734, 7.441], [1.295, 9.807, 5.676], [1.266, 4.502, 5.282], [0.193, 8.676, 6.116], [4.725, 6.45, 11.294], [7.521, 5.106, 11.338], [7.972, 1.488, 9.722], [8.571, 6.276, 10.836], [5.986, 1.409, 11.999], [4.732, 2.41, 12.039], [3.256, 1.993, 11.492], [9.23, 6.871, 21.634], [1.147, 8.534, 15.714], [7.481, 9.624, 23.408], [5.733, 8.335, 23.028], [3.475, 3.279, 15.71], [2.235, 4.351, 21.445], [6.362, 8.585, 18.644], [3.985, 1.941, 23.467], [0.354, 5.746, 19.796], [8.944, 5.856, 17.47], [3.876, 9.532, 16.888], [9.237, 3.092, 23.033], [0.482, 0.507, 21.934], [5.739, 4.343, 21.448], [0.486, 1.941, 23.462], [5.31, 3.204, 17.686], [3.252, 0.631, 14.831], [1.337, 6.45, 17.178], [9.231, 8.336, 23.027], [9.096, 1.679, 19.402], [3.978, 9.625, 23.402], [7.482, 7.183, 23.455], [4.279, 2.968, 19.889], [5.83, 5.613, 17.479], [2.116, 4.147, 18.254], [7.438, 0.563, 19.83], [7.482, 5.752, 21.928], [5.778, 1.656, 19.321], [4.133, 0.396, 19.828], [4.118, 8.15, 14.623], [4.513, 9.271, 18.731], [7.311, 3.11, 19.461], [2.908, 7.855, 16.358], [3.98, 7.185, 23.454], [3.982, 4.38, 23.4], [2.374, 2.427, 19.374], [5.932, 7.373, 14.458], [0.478, 9.626, 23.399], [3.981, 5.754, 21.928], [9.679, 1.831, 16.307], [7.364, 5.814, 19.657], [7.487, 1.939, 23.469], [3.983, 0.507, 21.94], [0.484, 4.382, 23.396], [7.299, 6.994, 17.872], [5.736, 9.594, 21.45], [2.233, 6.874, 21.63], [5.737, 3.089, 23.035], [2.235, 1.621, 21.646], [5.735, 0.479, 17.685], [5.732, 6.867, 21.638], [9.154, 0.528, 17.769], [2.23, 9.597, 21.444], [9.235, 4.346, 21.445], [2.236, 3.093, 23.03], [5.736, 1.618, 21.653], [1.742, 4.599, 15.986], [2.755, 1.457, 17.804], [9.233, 1.622, 21.649], [7.484, 0.504, 21.941], [7.758, 0.792, 15.598], [8.816, 8.354, 17.342], [2.543, 0.986, 12.506], [2.232, 8.337, 23.024], [0.544, 1.47, 19.839], [5.632, 4.551, 19.307], [0.482, 5.756, 21.923], [7.487, 4.38, 23.403], [9.227, 9.597, 21.448], [10.095, 7.183, 16.23], [2.168, 5.991, 19.058], [0.483, 7.186, 23.45], [9.451, 8.112, 14.467], [8.677, 2.989, 14.902], [10.437, 5.466, 15.188], [4.131, 1.266, 16.485], [0.136, 9.445, 13.945], [9.54, 3.09, 18.033], [9.146, 4.797, 19.14], [5.035, 4.355, 16.072], [3.535, 5.785, 16.087], [0.2, 0.54, 14.97], [1.702, 8.891, 13.152], [3.411, 9.794, 13.427], [5.959, 2.747, 15.239], [3.154, 7.758, 18.465], [10.028, 4.199, 13.61], [7.512, 9.916, 17.209], [1.797, 2.054, 14.262], [0.874, 2.759, 16.026], [1.67, 4.08, 14.013], [5.915, 5.429, 14.754], [6.668, 8.005, 16.083], [4.043, 5.678, 19.803]]}, "run_times": ["melt and quench of 2 cells with the learned potential PET-MAD, 64 runs (166 atoms): 2,144 to 5,477 s each on 4 vCPUs (AMD EPYC, Intel Xeon).", "r²SCAN relaxation, 127 runs (166 atoms): 121 to 1,001 s each on 16 vCPUs (AMD EPYC, Intel Xeon).", "HSE06 single point, 4 runs (166 atoms): 422 to 528 s each on 16 vCPUs (AMD EPYC)."]}